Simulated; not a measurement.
{"formula": "Cs5AgO", "space_group": "C2/c", "property": "Bader charges", "method": {"name": "r²SCAN, with Bader's analysis of the density", "program": "our DFT code", "known_error": "In our tests on over 100 crystals, our DFT code's and VASP's mean charges of an element differed by 0.01 e in the median, and by about 0.3 e at most, in perchlorates, where our DFT code's match a calculation with all the electrons."}, "notes": ["Sites are numbered by element in the order of the structure's list, and are given only where an element's atoms differ by 0.05 e or more.", "A Bader charge is not an oxidation state: in a salt it's usually smaller, and in an alloy it also counts how the atoms share the space.", "Our own script averages the atoms' charges, and gives any maximum of the density on a bond between two like atoms of a non-metal or metalloid to those atoms.", "Electrons between the atoms, as in an electride, count as an atom's unless the density has a maximum there."], "structure": {"cell": {"a": 15.041, "b": 9.929, "c": 12.204, "beta": 114.27}, "sites": [["Cs", "4e", 0, 0.0544, 0.25], ["Cs", "8f", 0.0132, 0.28, 0.9756], ["Cs", "8f", 0.2123, 0.0185, 0.6081], ["Ag", "4e", 0, 0.438, 0.25], ["O", "4a", 0, 0, 0]], "relaxed_in": "r²SCAN", "starting_structure": "a calculated one from the Alexandria database"}, "values": {"mean_charges_e": {"Cs": 0.49, "Ag": -0.96, "O": -1.47}, "charges_of_unlike_sites_e": {"Cs1": 0.63, "Cs2": 0.62, "Cs3": 0.28}, "mean_basin_volumes_Å3": {"Cs": 65.5, "Ag": 66.9, "O": 21.2}}, "ground_state": {"method": "r²SCAN", "program": "our DFT code", "energy_above_hull_meV_per_atom": 74, "magnetic_order": "none"}, "run_times": {"this_property": ["Our DFT code, r²SCAN single point with Bader charges (14 atoms, 128 k-points): 44 s on 16 vCPUs (Intel Xeon)."]}}